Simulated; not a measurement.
{"formula": "LaCu2Sb2O4Te2", "space_group": "I4/mmm", "property": "orbital make-up of the electronic states", "method": {"name": "r²SCAN+rVV10, with Löwdin's projections of the states", "program": "our DFT code", "known_error": "In our tests on 61 crystals, our DFT code and VASP agreed within 0.05 eV on a centre and 1 point on a share nine times in ten, but another choice of orbitals often changes a share by 10 to 60% of itself, and typically moves a centre by 0.1 eV, or by 0.3 for an early metal's d and 0.7 for a metal's p."}, "notes": ["Our DFT code projects the states on free atoms' orbitals, made orthogonal by Löwdin's method, and our own script averages over energy, so counts and shares are approximate.", "A shell's centre is the mean energy of the middle 80% of its filled states, over all its element's atoms, and its marks are the means around their 10% and 90% points. Its count includes its share of the bonds, so a formally empty shell has one too.", "What a shell has below the lowest energy that is counted, as in the 2s bands of N, O and F, is left out, so its count can be short.", "Energies are from the Fermi level, and states are counted down to −12 eV, or −17 for Sb 5s and Te 5s. A shell may have gaps between its marks, so its centre is a mean and needn't be a level. Weight in a distant band can pull a mark far out, and the centre too.", "Densities of states are of both spins, and are converged to about 5%, except beside narrow peaks and in dips. Those at the Fermi level are averaged over about 0.1 eV, so beside a steep edge they take in its tail.", "The rest of the states lies in shells that aren't named, such as most elements' outer s, or in no orbital, as between the atoms. Most metals' empty p shells aren't projected on, so their neighbours' counts and shares take in part of that weight.", "The d shell of La is wide enough to take in part of the neighbours' states, so its weight in the filled states and at the Fermi level can be too high.", "The f shell of La is empty in the free atom, so its count is mixed in from other states, and its weight in the filled states and at the Fermi level depends much on the projection.", "These states are calculated without spin–orbit coupling, which would split Sb 5p and Te 5p."], "structure": {"cell": {"a": 3.892, "c": 26.271}, "sites": [["La", "2a", 0, 0, 0], ["Cu", "4d", 0, 0.5, 0.25], ["Sb", "4e", 0, 0, 0.4041], ["O", "8g", 0, 0.5, 0.0586], ["Te", "4e", 0, 0, 0.1848]], "relaxed_in": "r²SCAN+rVV10", "starting_structure": "a calculated one from the Alexandria database"}, "values": {"filled_shells": {"La 5d": {"electrons_per_atom": 1.1, "centre_eV": -5.18, "lower_mark_eV": -7.5, "upper_mark_eV": -3.1}, "La 4f": {"electrons_per_atom": 0.2, "centre_eV": -3.93, "lower_mark_eV": -6.7, "upper_mark_eV": -2.6}, "Cu 3d": {"electrons_per_atom": 9.8, "centre_eV": -2.83, "lower_mark_eV": -4.0, "upper_mark_eV": -1.4}, "Sb 5s": {"electrons_per_atom": 1.7, "centre_eV": -8.26, "lower_mark_eV": -11.3, "upper_mark_eV": -2.4}, "Sb 5p": {"electrons_per_atom": 1.6, "centre_eV": -5.4, "lower_mark_eV": -7.2, "upper_mark_eV": -2.1}, "O 2p": {"electrons_per_atom": 4.9, "centre_eV": -4.75, "lower_mark_eV": -7.7, "upper_mark_eV": -3.0}, "Te 5s": {"electrons_per_atom": 1.8, "centre_eV": -11.59, "lower_mark_eV": -12.4, "upper_mark_eV": -7.0}, "Te 5p": {"electrons_per_atom": 4.6, "centre_eV": -3.12, "lower_mark_eV": -5.6, "upper_mark_eV": -0.7}}, "states_at_the_fermi_level_per_eV_per_atom": 0.18, "mean_states_per_eV_per_atom_in_ranges_from_the_fermi_level": {"−1.5 to 0 eV": 0.37, "−0.3 to 0 eV": 0.18, "0 to 0.3 eV": 0.15, "0 to 1.5 eV": 0.14}, "shares_at_the_fermi_level_percent": {"Te 5p": 56, "Cu 3d": 23, "Sb 5p": 8, "O 2p": 4, "Sb 5s": 3, "Te 5s": 2, "La 5d": 1, "the rest": 4}, "states_at_the_fermi_level_per_eV_per_atom_of_its_element": {"La 5d": 0.015, "La 4f": 0.003, "Cu 3d": 0.22, "Sb 5s": 0.032, "Sb 5p": 0.08, "O 2p": 0.019, "Te 5s": 0.016, "Te 5p": 0.55}}, "ground_state": {"method": "r²SCAN+rVV10", "program": "our DFT code", "energy_above_hull_meV_per_atom": 46, "magnetic_order": "none"}, "notes_on_the_results": {"notes": ["Within 1.5 eV of the Fermi level the density of states, per eV and atom and averaged over about 0.1 eV, is highest (0.67) at −1.15 eV. It stays above half of that from −1.48 to −0.68 eV. Within 1.5 eV of the Fermi level it is lowest (0.100) at +0.75 eV."]}, "run_times": {"this_property": ["Our DFT code, r²SCAN+rVV10 single point with density of states (11 atoms, 9×9×9 k-mesh, 17×17×17 k-mesh for the density of states): 38 s on 16 vCPUs (AMD EPYC)."]}}